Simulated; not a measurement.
{"material": "amorphous SiO₂/largely crystalline HfO₂ with an oxide layer of 50% Po and 50% Th", "family": "dipole layers between amorphous silica and largely crystalline hafnia", "design": {"dopant": "Th", "codopant": "Po", "share": 50}, "added_cations_1e14_per_cm2": {"Po": 3.63, "Th": 3.63}, "method": "Learned potentials made this structure. NEP89 quenched the two films, and PET-MAD relaxed them, and then, with every mass set to 25 u, melted the middle of the stack at 5000 K, held it at 3200 K for 4.5 ps, cooled it to 1400 K in 9 ps and then to 100 K, and relaxed it. r²SCAN at 500 eV (PAW, Γ point, dipole correction) then relaxed it for up to 12 steps, towards 0.12 eV/Å. Atoms tagged 0 stayed where the potentials put them, and those tagged 2 moved as one body. The undoped stacks' and crystalline oxides' values were calculated beforehand in the DFT code, with the same PAW files. A threshold shift is the vacuum step of a blank, which is the same stack with a layer of HfO₂, less this stack's.", "check_against_measurements": "This method missed its check: for six elements, differences between mean shifts were 0.32 V off, where 0.25 was allowed and predicting no change gives 0.44. That supports a large change's direction, and not its size. The other quantities are unchecked. No measured shift was compared for Po. No measured shift was compared for Th.", "limits": "There is no silicon channel, gate metal or fixed charge, and the layer was put at the interface by hand. The potentials have no explicit long-range electrostatics. PET-MAD's energies favour large dipoles more than r²SCAN's do, so it probably exaggerates differences between layers. The slab's free faces can set its gap. The melt's height is fixed by an assumed volume for each oxide, which the added thickness mostly repeats.", "note": "This is one small glass. Its step scatters from glass to glass by 0.6 to 1.2 V, depending on the layer, so only the mean of many is a prediction. A state's shares are as the DFT code divides it among the atoms, and another division would give other shares.", "zero_of_the_shifts": "The blank only adds HfO₂ to HfO₂, which should shift nothing, yet its vacuum step lies 0.26 ± 0.05 V from that of the stack with no layer, for an unknown cause. So the zero of these shifts is unsure by about that much, and those from the blank were mostly more negative than the measured ones.", "threshold_shift_of_all_cells_V": {"mean": -0.834, "standard_error": 0.07, "cells": 127, "mean_from_the_stack_with_no_layer": -0.569}, "r2SCAN": {"vacuum_step_hafnia_less_silica_eV": -0.698, "slab_gap_eV": 2.778, "highest_filled_state_shares": {"Si": 0.0, "O": 0.95, "Hf": 0.03, "Th": 0.01, "Po": 0.0}, "lowest_empty_state_shares": {"Si": 0.02, "O": 0.49, "Hf": 0.0, "Th": 0.02, "Po": 0.46}, "threshold_shift_V": -1.215, "largest_force_left_eV_per_angstrom": 0.115, "dopants": {"Po": {"effective_coordination_number": 4.06, "oxygen_bond_angstrom": 2.118, "share_of_its_oxygens_on_Si": 0.69, "share_of_its_oxygens_on_Hf": 0.12}, "Th": {"effective_coordination_number": 5.61, "oxygen_bond_angstrom": 2.347, "share_of_its_oxygens_on_Si": 0.32, "share_of_its_oxygens_on_Hf": 0.64}}, "Si_O_Si_bridges": 40, "oxygens_on_one_Si": 16, "O_O_bonds": 0}, "structure_from_the_learned_potentials": {"cell_angstrom": [10.5, 10.5, 30.0], "elements": "Si Si O O O O Si Si O Si Si Si O O Si O O O O O Si Si Si O Si Si O O Si Si O Si O O O O O Si Si O O O O O O O O O O O Si O Si O O O Si O O O Si O O O O O O O O Si Si O O O O O O O O Hf Hf O Hf Hf O O Hf O O Hf Hf O O O Hf O O O O O O O Hf O O Hf Hf Hf Hf O O Hf Hf O O O Hf Hf O O O O O O Hf O O Hf Hf O O O O Hf O O Hf O O O Hf O Hf O O O Th O O O Th Po Th O O Po Po O Th O O O O Po O O O O", "tags": "010100010111011111010101011000001110111100011011101101011010000110011010122222112222222112211212121211111112222112212221112122121212211111221111111111111111111111111111", "positions_angstrom": [[0.085, 1.847, 6.438], [0.975, 8.143, 9.461], [5.733, 1.923, 9.1], [9.388, 4.389, 12.608], [9.48, 2.924, 5.807], [9.494, 8.159, 6.378], [8.336, 3.964, 6.434], [0.158, 9.009, 12.092], [6.788, 7.422, 6.148], [3.353, 2.794, 11.717], [6.944, 1.686, 10.202], [2.221, 0.471, 13.363], [6.843, 3.628, 5.859], [3.892, 2.626, 17.232], [5.82, 7.701, 11.175], [2.45, 3.938, 12.426], [6.516, 4.717, 13.065], [0.217, 7.504, 12.734], [8.656, 5.58, 6.329], [3.392, 10.127, 16.635], [0.212, 9.227, 6.729], [9.85, 4.527, 11.082], [4.4, 2.756, 8.705], [0.766, 5.342, 10.962], [8.275, 7.118, 6.81], [8.584, 6.824, 9.852], [1.244, 8.94, 10.842], [4.267, 8.167, 5.366], [3.259, 9.254, 6.117], [3.869, 7.798, 8.485], [1.657, 8.867, 6.006], [5.261, 3.991, 6.12], [5.761, 9.988, 15.493], [8.744, 5.267, 10.176], [4.32, 7.964, 15.436], [4.216, 2.88, 5.495], [5.042, 6.668, 12.202], [7.562, 9.895, 12.199], [5.667, 5.998, 13.582], [3.604, 3.093, 10.107], [1.594, 2.156, 5.889], [10.28, 0.24, 6.242], [2.362, 7.375, 8.913], [7.306, 7.184, 10.762], [0.874, 10.118, 13.023], [8.092, 7.309, 8.43], [8.309, 1.568, 9.366], [7.045, 2.83, 11.369], [6.817, 2.197, 16.834], [3.715, 9.208, 7.687], [6.303, 3.119, 12.806], [2.922, 4.309, 19.165], [5.203, 6.975, 6.046], [4.828, 7.92, 9.864], [8.313, 3.641, 8.014], [9.086, 9.333, 11.748], [0.389, 8.008, 16.378], [0.012, 2.103, 8.039], [10.125, 7.336, 9.851], [4.516, 6.73, 7.485], [3.172, 1.799, 6.166], [5.078, 5.465, 5.42], [3.427, 1.845, 7.777], [8.038, 9.855, 16.895], [10.083, 3.178, 10.259], [3.462, 0.288, 5.609], [4.916, 3.97, 7.732], [6.292, 8.849, 12.213], [6.918, 0.31, 11.016], [9.313, 2.744, 8.908], [4.184, 9.626, 15.322], [0.502, 9.185, 8.347], [8.408, 7.905, 18.767], [4.277, 4.271, 22.821], [1.801, 2.516, 24.578], [4.61, 6.021, 24.632], [9.86, 2.514, 24.633], [1.801, 6.018, 24.579], [0.856, 6.722, 17.304], [6.809, 4.322, 20.489], [3.167, 9.518, 23.105], [7.05, 9.52, 24.577], [5.755, 7.767, 24.207], [0.503, 4.263, 24.208], [4.277, 0.769, 22.821], [1.75, 7.769, 22.62], [0.502, 7.765, 24.207], [9.401, 7.488, 15.812], [8.147, 2.547, 21.051], [0.506, 0.764, 24.208], [8.418, 9.517, 23.105], [5.67, 8.133, 18.666], [2.857, 6.027, 21.014], [9.53, 0.766, 22.82], [6.986, 7.818, 20.421], [7.0, 7.764, 22.62], [0.998, 3.285, 16.315], [1.801, 9.516, 24.578], [2.824, 0.752, 19.038], [7.051, 6.02, 24.58], [8.124, 6.032, 20.874], [5.606, 9.452, 20.827], [4.192, 2.517, 19.295], [5.673, 2.566, 20.752], [0.209, 1.046, 18.739], [1.585, 7.778, 20.523], [1.448, 4.315, 20.488], [3.166, 6.02, 23.106], [5.752, 0.767, 24.208], [4.609, 9.517, 24.632], [7.048, 2.516, 24.577], [4.25, 9.547, 19.352], [9.304, 9.793, 18.648], [9.86, 6.015, 24.63], [1.75, 4.268, 22.622], [6.682, 2.445, 14.224], [8.416, 2.514, 23.106], [8.417, 6.015, 23.105], [4.607, 2.521, 24.633], [8.097, 4.007, 18.942], [2.876, 2.462, 20.946], [0.383, 9.386, 20.146], [9.527, 4.263, 22.821], [5.435, 4.215, 18.864], [3.167, 2.52, 23.105], [7.0, 0.767, 22.621], [0.353, 2.487, 20.894], [5.752, 4.269, 24.209], [9.414, 2.51, 19.458], [6.997, 4.269, 22.622], [0.187, 4.0, 18.867], [1.75, 0.77, 22.62], [9.528, 7.766, 22.818], [7.462, 0.849, 15.462], [8.15, 9.522, 20.883], [4.462, 5.395, 14.528], [6.744, 0.761, 20.535], [9.117, 4.574, 15.419], [4.278, 7.769, 22.819], [9.86, 9.515, 24.632], [1.449, 0.742, 20.512], [0.423, 6.184, 20.181], [4.114, 5.97, 19.282], [2.875, 9.57, 20.985], [2.631, 1.362, 12.047], [3.484, 10.084, 13.913], [6.808, 7.975, 16.586], [8.16, 0.903, 19.078], [4.757, 2.764, 12.492], [9.393, 1.55, 15.623], [5.837, 3.969, 16.533], [9.187, 6.111, 14.034], [9.407, 5.781, 18.273], [7.792, 0.004, 13.643], [1.605, 8.145, 15.316], [10.426, 2.994, 14.658], [2.923, 6.461, 15.808], [5.33, 0.743, 19.037], [1.913, 1.311, 16.922], [4.335, 5.964, 17.234], [6.742, 6.86, 14.445], [0.828, 5.446, 14.134], [3.036, 7.783, 19.095], [1.919, 5.957, 12.466], [5.645, 6.13, 20.548], [1.784, 1.407, 14.609], [7.249, 5.837, 17.145], [0.23, 9.37, 17.225]]}, "structure_after_r2SCAN": {"cell_angstrom": [10.5, 10.5, 30.0], "elements": "Si Si O O O O Si Si O Si Si Si O O Si O O O O O Si Si Si O Si Si O O Si Si O Si O O O O O Si Si O O O O O O O O O O O Si O Si O O O Si O O O Si O O O O O O O O Si Si O O O O O O O O Hf Hf O Hf Hf O O Hf O O Hf Hf O O O Hf O O O O O O O Hf O O Hf Hf Hf Hf O O Hf Hf O O O Hf Hf O O O O O O Hf O O Hf Hf O O O O Hf O O Hf O O O Hf O Hf O O O Th O O O Th Po Th O O Po Po O Th O O O O Po O O O O", "tags": "010100010111011111010101011000001110111100011011101101011010000110011010122222112222222112211212121211111112222112212221112122121212211111221111111111111111111111111111", "positions_angstrom": [[0.085, 1.847, 6.438], [0.985, 8.152, 9.456], [5.733, 1.923, 9.1], [9.376, 4.492, 12.573], [9.48, 2.924, 5.807], [9.494, 8.159, 6.378], [8.336, 3.964, 6.434], [0.156, 9.053, 12.05], [6.788, 7.422, 6.148], [3.37, 2.831, 11.674], [6.961, 1.658, 10.147], [2.183, 0.556, 13.276], [6.843, 3.628, 5.859], [3.878, 2.762, 17.108], [5.831, 7.764, 11.15], [2.54, 4.021, 12.396], [6.453, 4.761, 12.826], [0.202, 7.551, 12.684], [8.656, 5.58, 6.329], [3.408, 10.219, 16.56], [0.212, 9.227, 6.729], [9.84, 4.556, 11.05], [4.4, 2.756, 8.705], [0.779, 5.328, 10.913], [8.275, 7.118, 6.81], [8.589, 6.848, 9.849], [1.27, 8.956, 10.825], [4.267, 8.167, 5.366], [3.259, 9.254, 6.117], [3.869, 7.798, 8.485], [1.657, 8.867, 6.006], [5.261, 3.991, 6.12], [5.746, 10.135, 15.355], [8.739, 5.286, 10.132], [4.324, 8.076, 15.304], [4.216, 2.88, 5.495], [5.001, 6.756, 12.149], [7.575, 9.937, 12.141], [5.663, 6.016, 13.465], [3.613, 3.154, 10.076], [1.594, 2.156, 5.889], [10.28, 0.24, 6.242], [2.362, 7.375, 8.913], [7.32, 7.216, 10.773], [0.839, 10.192, 12.964], [8.092, 7.309, 8.43], [8.324, 1.538, 9.31], [7.104, 2.786, 11.318], [6.81, 2.293, 16.733], [3.715, 9.208, 7.687], [6.316, 3.146, 12.705], [2.856, 4.464, 19.022], [5.203, 6.975, 6.046], [4.848, 7.974, 9.834], [8.313, 3.641, 8.014], [9.086, 9.365, 11.689], [0.405, 8.13, 16.23], [0.012, 2.103, 8.039], [10.132, 7.352, 9.859], [4.516, 6.73, 7.485], [3.172, 1.799, 6.166], [5.078, 5.465, 5.42], [3.427, 1.845, 7.777], [8.026, 9.967, 16.744], [10.044, 3.172, 10.277], [3.462, 0.288, 5.609], [4.916, 3.97, 7.732], [6.311, 8.882, 12.221], [6.906, 0.259, 10.908], [9.313, 2.744, 8.908], [4.176, 9.734, 15.222], [0.502, 9.185, 8.347], [8.368, 8.058, 18.622], [4.188, 4.44, 22.671], [1.711, 2.684, 24.429], [4.52, 6.189, 24.483], [9.77, 2.682, 24.484], [1.711, 6.187, 24.43], [0.851, 6.839, 17.154], [6.753, 4.475, 20.348], [3.077, 9.686, 22.956], [6.96, 9.688, 24.428], [5.665, 7.935, 24.058], [0.414, 4.431, 24.059], [4.188, 0.937, 22.672], [1.66, 7.937, 22.47], [0.413, 7.933, 24.057], [9.412, 7.626, 15.646], [8.071, 2.713, 20.889], [0.416, 0.932, 24.059], [8.328, 9.685, 22.956], [5.633, 8.297, 18.508], [2.788, 6.19, 20.865], [9.44, 0.934, 22.671], [6.923, 7.98, 20.279], [6.91, 7.933, 22.47], [1.028, 3.456, 16.195], [1.711, 9.684, 24.429], [2.775, 0.926, 18.907], [6.962, 6.188, 24.43], [8.064, 6.181, 20.7], [5.533, 9.602, 20.667], [4.132, 2.672, 19.191], [5.596, 2.724, 20.624], [0.169, 1.201, 18.568], [1.534, 7.937, 20.38], [1.382, 4.462, 20.347], [3.077, 6.188, 22.956], [5.663, 0.935, 24.058], [4.519, 9.685, 24.483], [6.958, 2.684, 24.428], [4.187, 9.707, 19.189], [9.283, 9.936, 18.495], [9.771, 6.183, 24.481], [1.66, 4.436, 22.473], [6.753, 2.585, 14.142], [8.327, 2.682, 22.957], [8.328, 6.183, 22.956], [4.517, 2.689, 24.484], [8.024, 4.146, 18.774], [2.786, 2.633, 20.798], [0.326, 9.539, 19.987], [9.438, 4.431, 22.672], [5.371, 4.376, 18.746], [3.077, 2.688, 22.956], [6.91, 0.935, 22.472], [0.267, 2.623, 20.754], [5.662, 4.437, 24.06], [9.349, 2.65, 19.304], [6.908, 4.437, 22.473], [0.122, 4.147, 18.741], [1.66, 0.938, 22.471], [9.438, 7.934, 22.669], [7.471, 0.974, 15.384], [8.076, 9.674, 20.75], [4.466, 5.465, 14.434], [6.682, 0.907, 20.39], [9.12, 4.71, 15.345], [4.189, 7.937, 22.669], [9.77, 9.683, 24.483], [1.379, 0.898, 20.371], [0.368, 6.347, 20.035], [4.049, 6.126, 19.164], [2.804, 9.734, 20.825], [2.588, 1.424, 11.949], [3.455, 10.186, 13.824], [6.753, 8.101, 16.479], [8.123, 1.024, 18.949], [4.786, 2.694, 12.423], [9.395, 1.697, 15.566], [5.85, 4.094, 16.491], [9.158, 6.223, 13.979], [9.362, 5.93, 18.192], [7.817, 0.124, 13.545], [1.622, 8.24, 15.167], [10.416, 3.124, 14.598], [2.912, 6.569, 15.698], [5.277, 0.905, 18.902], [1.925, 1.455, 16.799], [4.299, 6.132, 17.125], [6.801, 6.813, 14.322], [0.878, 5.516, 14.061], [2.983, 7.937, 18.945], [1.907, 5.983, 12.401], [5.585, 6.296, 20.409], [1.752, 1.531, 14.488], [7.229, 6.011, 17.022], [0.224, 9.483, 17.08]]}, "run_times": ["melt and quench of 2 cells with the learned potential PET-MAD, 64 runs (168 atoms): 4,283 to 6,099 s each on 4 vCPUs (AMD EPYC).", "r²SCAN relaxation, 128 runs (168 atoms): 510 to 3,477 s each on 16 vCPUs (AMD EPYC, Intel Xeon).", "HSE06 single point, 4 runs (168 atoms): 760 to 1,526 s each on 16 vCPUs (AMD EPYC, Intel Xeon)."]}